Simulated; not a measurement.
{"formula": "LaSb3O9", "space_group": "Cmcm", "property": "point defect", "of": {"defect": "Sb on La's site"}, "method": {"name": "DD-RSH-CAM supercell at one k-point, with the atoms held where r²SCAN left them after a search in PBEsol, and corrected for its size", "program": "VASP 6.6.1, with our DFT code for the band gap and the permittivities, and pydefect 0.10.1 for the correction", "known_error": "This sort of defect wasn't checked systematically, but donors' levels deeper than 0.1 eV were 0.4 eV from measured ones on average, and anion vacancies' 0.2 eV."}, "notes": ["Charges from +2 to 0 were calculated, in a supercell of 104 atoms whose images lie 11.0 Å apart. There, at one mean-value k-point, away from Γ, VASP relaxed ten defect structures with PBEsol, and then, with r²SCAN, the best at each charge that the defect held. A relaxation stops, often at its first step in the second functional, once it is predicted to gain under 4 meV more in the first or 8 meV in the second, and that gain is counted. One that runs out of steps may have up to 50 meV left. The size correction (after Kumagai and Oba) uses a static permittivity of 12.7 to 19.9 by axis.", "Only the nearest neighbours are listed, so longer bonds may be left out.", "The remaining notes are on the crystal's structure and ground state.", "The gap in r²SCAN is typically 20 to 30% too narrow, by our tests."], "caution": "Some of these results are doubtful; see the notes after them.", "values": {"host_band_gap_eV": 5.06, "stable_charges": [1, 0], "further_charges_may_be_stable": true, "transition_levels": [{"charges": "+1/0", "above_valence_band_eV": 1.06, "below_conduction_band_eV": 4.0}]}, "structure": {"cell": {"a": 6.556, "b": 8.894, "c": 11.816}, "sites": [["La", "4c", 0, 0.2552, 0.25], ["Sb", "4a", 0, 0, 0], ["Sb", "8f", 0, 0.3783, 0.5917], ["O", "4c", 0, 0.5607, 0.25], ["O", "8f", 0, 0.1638, 0.6151], ["O", "8f", 0, 0.3961, 0.074], ["O", "16h", 0.196, 0.112, 0.0984]], "relaxed_in": "r²SCAN", "starting_structure": "a measured one from the Crystallography Open Database"}, "ground_state": {"method": "r²SCAN", "program": "our DFT code", "energy_above_hull_meV_per_atom": 0, "magnetic_order": "none"}, "notes_on_the_results": {"notes": ["VASP then ran DD-RSH-CAM on two of the defect's structures and on the perfect cell, with the atoms held. Those are the states that were stable in r²SCAN or might become so, and the hybrid hasn't tested any other charge. The valence-band top is the perfect cell's highest level, moved by r²SCAN's step from its k-point to the true top, and the gap of 5.1 eV is DD-RSH-CAM's by our DFT code. These values leave out spin–orbit coupling, which hardly changes the ground state's gap. DD-RSH-CAM's share of exact exchange falls from 100% at short range to 26% at long range, which is the inverse of the crystal's electronic permittivity, and is half way between at 0.3 Å.", "As the Fermi level rises through the gap, the defect's charge goes from +1 to 0. (+1/0) lies 1.06 eV above the valence-band top and 4.00 eV below the conduction-band bottom. No negative state was found to be stable in the gap.", "Counting from the valence-band top, the study from r²SCAN's energies, in HSE06's gap of 3.5 eV, has no level in the gap.", "At a charge of +1, with one unpaired electron and 72% of the atoms' spin on one O, it has 3 O at 2.06 to 2.08 Å, where La had 7 O at 2.43 to 2.72 Å (of which 4 O are now 2.88 to 3.05 Å away), and lies 0.5 Å off the site. At a charge of 0, it has 3 O at 2.07 Å, where La had 7 O at 2.43 to 2.72 Å (of which 4 O are now 2.85 to 3.08 Å away), and lies 0.5 Å off the site.", "At a charge of +1, DD-RSH-CAM leaves a force of 4.9 eV/Å, net of any in the perfect cell, on an atom, so that state might gain up to some tenths of an eV by relaxing.", "No run was made at a negative charge, since the search stops where PBEsol shows no level of the defect's own for more electrons, so such a state isn't ruled out.", "In the study in r²SCAN, the last hole at a charge of +1 is bound hardly more deeply, if at all, than one that traps itself in the perfect crystal, which gains 0.43 eV with its self-interaction avoided. So it may belong or pass to the host, and that charge may not be stable. In our tests on nine oxides of Zn, Cd or main-group metals, DD-RSH-CAM's gap was always wider than the measured one, by 0.7 eV on average. So this gap may be too wide, and levels may lie nearer one edge or both than is given.", "The remaining notes are on the crystal's structure and ground state.", "The crystal's relaxation began in space group P2_1/m with 26 atoms in the primitive cell, and ended within 0.03 Å of the higher symmetry of space group Cmcm."]}, "run_times": {"this_property": ["Our DFT code, r²SCAN DFPT permittivity and Born charges with their ground state (26 atoms, 48 k-points, further k-points of its own for the field's response): 70 s on 16 vCPUs (AMD EPYC).", "Our DFT code, RPA@r²SCAN dielectric matrix at one q-point with its ground state (26 atoms, 3 k-points, 1,437 empty bands, 150 eV screening cutoff): 53 s on 16 vCPUs (AMD EPYC).", "Our DFT code, DD-RSH-CAM single point (26 atoms, 24 k-points): 2.7 min on 16 vCPUs (AMD EPYC).", "Our DFT code, r²SCAN single point (26 atoms, 24 k-points): 29 s on 4 vCPUs (Intel Xeon).", "Our DFT code, r²SCAN single point (26 atoms, 120 k-points): 14 s on 16 vCPUs (AMD EPYC).", "Our DFT code, HSE06 single point (26 atoms, 24 k-points): 1.8 min on 16 vCPUs (AMD EPYC).", "Our DFT code, r²SCAN single point with band energies (26 atoms, 72 k-points, bands at 4 k-points): 9 s on 16 vCPUs (AMD EPYC).", "Our DFT code, r²SCAN DFPT Γ-point phonons, permittivity and Born charges with their ground state (26 atoms, 48 k-points, further k-points of its own for the field's response): 2.1 min on 16 vCPUs (AMD EPYC).", "pydefect, finite-size charge corrections, 7 runs: 2 s each on 4 vCPUs, summing to 14 s.", "Its runs, timed or not, include those on the perfect crystal, and the semilocal search for the defect's structures."]}}